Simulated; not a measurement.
{"formula": "Tl2MnSnCl6", "space_group": "R-3", "property": "Bader charges", "method": {"name": "r²SCAN+U+rVV10 (U = 1.7 eV on Mn), with Bader's analysis of the density", "program": "our DFT code", "known_error": "In our tests on over 100 crystals, our DFT code's and VASP's mean charges of an element differed by 0.01 e in the median, and by about 0.3 e at most, in perchlorates, where our DFT code's match a calculation with all the electrons."}, "notes": ["A Bader charge is not an oxidation state: in a salt it's usually smaller, and in an alloy it also counts how the atoms share the space.", "Our own script averages the atoms' charges, and gives any maximum of the density on a bond between two like atoms of a non-metal or metalloid to those atoms.", "The values leave out spin–orbit coupling.", "The remaining notes are on the crystal's structure and ground state.", "In our tests on five chlorides and bromides, the gap in r²SCAN with a U was up to 1.5 eV too narrow.", "With spin–orbit coupling a gap in r²SCAN+U+rVV10 is usually too narrow, so it needn't be nearer the real one than the gap without.", "r²SCAN+U+rVV10 can choose the wrong magnetic order, or give one to a crystal that really has none."], "structure": {"cell": {"a": 7.49, "c": 17.22}, "sites": [["Tl", "6c", 0, 0, 0.2401], ["Mn", "3a", 0, 0, 0], ["Sn", "3b", 0, 0, 0.5], ["Cl", "18f", 0.0263, 0.437, 0.7499]], "relaxed_in": "r²SCAN+U+rVV10 (U = 1.7 eV on Mn)", "starting_structure": "a calculated one from the Alexandria database"}, "values": {"mean_charges_e": {"Tl": 0.78, "Mn": 1.46, "Sn": 1.36, "Cl": -0.73}, "mean_basin_volumes_Å3": {"Tl": 32.6, "Mn": 11.1, "Sn": 21.4, "Cl": 30.2}}, "ground_state": {"method": "r²SCAN+U+rVV10", "program": "our DFT code", "energy_above_hull_meV_per_atom": 42, "magnetic_order": "antiferromagnetic"}, "run_times": {"this_property": ["Our DFT code, r²SCAN+U+rVV10 single point with Bader charges (20 atoms, 108 k-points, spin-polarised): 93 s on 16 vCPUs (Intel Xeon)."]}}